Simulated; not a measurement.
{"formula": "RbNdO2", "space_group": "R-3m", "property": "Seebeck coefficient against doping and temperature", "of": {"carriers": "electrons"}, "method": {"name": "Boltzmann equation at a constant relaxation time, on r²SCAN's bands with spin–orbit coupling", "program": "VASP 6.6.1 and BoltzTraP2 26.3.1", "known_error": "In our only tests with gaps over 1 eV in r²SCAN, on three oxides and TiCoSb, whose gaps reach 2.2 eV, it fell short of all 14 measured coefficients, typically by a third."}, "notes": ["The bands are VASP's, with its own PAW files, since our DFT code can't give spin–orbit coupling with the PAW files that we made to hold 4f in the core. So their gap without the coupling can differ from the ground state's.", "BoltzTraP2 interpolated the bands from 204 k-points that symmetry leaves distinct, and misses further points near the edges by about 1 meV.", "Each mass is that of one parabolic band with as many electrons and the same conductivity or Seebeck coefficient.", "The values without an axis are for grains of all orientations side by side.", "While one sign of carrier conducts, the coefficient depends on how the relaxation time changes with energy, and not on its length. The second set of values has scattering in proportion to the density of states, which in doped crystals missed measurements by more, nearly always falling short, and sometimes had the wrong sign.", "The highest power factor is sought among the dopings of 10¹⁷ to 10²¹ per cm³ that give the coefficient the carriers' own sign, and leave the Fermi level within 0.5 eV of the gap.", "Doping only moves the Fermi level in the static crystal's bands, which is crude at 10²¹ per cm³. Phonon drag and polarons are left out, and whether the crystal can be so doped or so heated isn't calculated.", "The remaining notes are on the crystal's structure and ground state.", "Nd is calculated as trivalent, with its 4f electrons held in the core, so their moment and levels are left out. Its PAW file is pslibrary's, regenerated with an added f projector that was set by agreement with VASP.", "The gap in r²SCAN is usually too narrow, but the 4f levels that are left out, above all Pr's and Tb's, can really lie inside a wide gap, and make the real one narrower still."], "structure": {"cell": {"a": 3.647, "c": 19.679}, "sites": [["Rb", "3a", 0, 0, 0], ["Nd", "3b", 0, 0, 0.5], ["O", "6c", 0, 0, 0.2275]], "relaxed_in": "r²SCAN", "starting_structure": "a measured one from the Crystallography Open Database"}, "values": {"net_doping_per_cm3": [1e+18, 1e+19, 1e+20, 1e+21], "seebeck_coefficient_microvolt_per_K": {"300 K": [-534, -337, -155, -41], "600 K": [-624, -426, -234, -81], "900 K": [-677, -479, -284, -115]}, "seebeck_coefficient_with_scattering_by_density_of_states_microvolt_per_K": {"300 K": [-485, -290, -118, -25], "600 K": [-576, -379, -190, -52], "900 K": [-629, -431, -237, -77]}, "seebeck_coefficient_by_axis_microvolt_per_K": {"a": {"300 K": [-534, -337, -154, -41], "600 K": [-624, -426, -233, -80], "900 K": [-677, -479, -284, -115]}, "c": {"300 K": [-534, -338, -155, -42], "600 K": [-624, -427, -234, -82], "900 K": [-678, -480, -285, -116]}}, "conductivity_over_relaxation_time_1e18_per_ohm_m_s": {"300 K": [0.045, 0.45, 4.5, 43], "600 K": [0.045, 0.45, 4.4, 42], "900 K": [0.044, 0.44, 4.3, 42]}, "conductivity_over_relaxation_time_by_axis_1e18_per_ohm_m_s": {"a": {"300 K": [0.046, 0.46, 4.5, 43], "600 K": [0.045, 0.45, 4.4, 42], "900 K": [0.044, 0.44, 4.3, 42]}, "c": {"300 K": [0.045, 0.45, 4.5, 43], "600 K": [0.044, 0.44, 4.4, 42], "900 K": [0.044, 0.44, 4.4, 42]}}, "fermi_level_above_the_conduction_band_bottom_eV": {"300 K": [-0.1, -0.03, 0.04, 0.26], "600 K": [-0.25, -0.12, 0.01, 0.25], "900 K": [-0.42, -0.24, -0.05, 0.23]}, "conductivity_mass_in_electron_masses": {"300 K": [0.62, 0.62, 0.62, 0.66], "600 K": [0.63, 0.63, 0.64, 0.67], "900 K": [0.64, 0.65, 0.65, 0.67]}, "seebeck_mass_in_electron_masses": {"300 K": [1.4, 1.4, 1.4, 1.4], "600 K": [1.4, 1.4, 1.4, 1.4], "900 K": [1.4, 1.4, 1.4, 1.4]}, "highest_power_factor_over_relaxation_time_1e10_W_per_m_K2_s": {"300 K": 11, "600 K": 30, "900 K": 56}, "doping_at_that_power_factor_per_cm3": {"300 K": 1e+20, "600 K": 4e+20, "900 K": 8e+20}, "seebeck_coefficient_at_that_power_factor_microvolt_per_K": {"300 K": -129, "600 K": -132, "900 K": -129}, "gap_of_these_bands_eV": 3.82}, "ground_state": {"method": "r²SCAN", "program": "our DFT code", "energy_above_hull_meV_per_atom": 0, "magnetic_order_without_4f_moments": "none"}, "notes_on_the_results": {"notes": ["The bands have a gap of 3.82 eV, against a gap of 3.87 eV without spin–orbit coupling. The 4f electrons of Nd are held in the core. That leaves out their moments, which would scatter the carriers, and their levels, which may lie in the gap and trap them.", "Within 0.3 eV of their bottom, the conduction bands have minima at the zone-boundary point k = (0, 0.5, 1) (3 valleys). Here k is in the reciprocal axes of the conventional cell. Valleys with a barrier of under 15 meV between them count as one."]}, "run_times": {"this_property": ["VASP, r²SCAN single point, 2 runs (4 atoms): 19 s (64 k-points, light settings) and 40 s (256 k-points) on 4 vCPUs.", "VASP, r²SCAN single point with band energies (4 atoms, 196 k-points, bands at 129 k-points): 88 s on 4 vCPUs (AMD EPYC).", "VASP, r²SCAN+SOC single point with band energies, 3 runs (4 atoms, 196 k-points): from 2.1 min (bands at 39 k-points) to 6.3 min (bands at 139 k-points) on 16 vCPUs, summing to 11 min.", "BoltzTraP2, band interpolation and Boltzmann transport (4 atoms, 5 bands, 204 irreducible k-points): 6 s on 4 vCPUs (AMD EPYC).", "BoltzTraP2, band interpolation and search for valleys (4 atoms, 5 bands, 204 irreducible k-points): 4 s on 4 vCPUs (AMD EPYC).", "Together these used 3.0 vCPU-hours."]}}